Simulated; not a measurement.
{"formula": "Ag3Mn4ZrO12", "space_group": "Im-3", "property": "relaxed structure and formation energy", "method": {"name": "r²SCAN+U (U = 1.7 eV on Mn)", "program": "dft", "known_error": "On oxides and halides with a U in our tests, it missed measured formation enthalpies by 0.03 eV per atom and volumes by 1% on average. Its competing phases and elements may have used any of our builds. Put on one zero, their energies agreed within 0.13 meV per atom in nine of ten, but about one magnetic run in fifty ended in another state."}, "notes": ["A learned potential took the relaxation's first steps, and DFT finished it. No distortion of lower symmetry was looked for, except any that an order of spins or orbitals brings, so the crystal may be unstable against one.", "The hull is built from a list of measured and predicted phases of these elements, in the same method. Most of those were relaxed by a learned potential and then loosely by DFT, which in a few left the potential's cell as it was.", "The energies of the metals with a U, and of O₂, F₂ and Cl₂, each have a shift that is fitted to measured formation enthalpies.", "The states at the Fermi level are averaged over about 0.1 eV.", "Our list of phases has no other structure of this formula, so none was compared.", "r²SCAN+U can choose the wrong magnetic order, or give one to a crystal that really has none."], "caution": "Some of these results are doubtful; see the notes after them.", "structure": {"cell": {"a": 7.444}, "sites": [["Ag", "6b", 0, 0.5, 0.5], ["Mn", "8c", 0.25, 0.25, 0.25], ["Zr", "2a", 0, 0, 0], ["O", "24g", 0, 0.1823, 0.2751]], "relaxed_in": "r²SCAN+U (U = 1.7 eV on Mn)", "before_relaxation": {"source": "a calculated one from the Open Quantum Materials Database", "space_group": "Im-3", "cell": {"a": 7.481}, "sites": [["Ag", "6b", 0, 0.5, 0.5], ["Mn", "8c", 0.25, 0.25, 0.25], ["Zr", "2a", 0, 0, 0], ["O", "24g", 0, 0.1797, 0.2766]]}}, "values": {"formation_energy_eV_per_atom": -1.626, "energy_above_hull_meV_per_atom": 118, "band_gap_eV": 0.0, "states_at_fermi_level_per_eV_per_atom": 0.18, "unenhanced_sommerfeld_coefficient_mJ_per_K2_per_mol_of_atoms": 0.43, "density_g_per_cm3": 6.65, "volume_Å3_per_atom": 10.31, "magnetic_order": "ferrimagnetic", "kind_of_order_is_decided_in_this_method": true, "net_moment_μB_per_formula_unit": 11.0, "dimensions_of_bonding": 3, "is_polar": false, "nearest_neighbours_Å": {"Mn–O": 1.94, "Ag–O": 2.15, "Zr–O": 2.46}, "neighbours": {"Ag": "8 O (4 at 2.15 and 4 at 2.90 Å) [AgO₄ square, angles 78 to 102°; 4 more O at 3.13 Å]", "Mn": "6 O at 1.94 Å [MnO₆ octahedron, angles 82 to 98°]", "Zr": "12 O at 2.46 Å [ZrO₁₂ icosahedron]", "O": "2 Mn at 1.94 Å (148° apart), 2 Ag at 2.15 and 2.90 Å and 1 Zr at 2.46 Å"}, "shortest_distances_of_other_pairs_Å": {"Ag–Mn": 3.22, "Mn–Zr": 3.22, "Ag–Ag": 3.72, "Ag–Zr": 3.72, "Mn–Mn": 3.72}, "lowest_mixture_of_other_formulas": [{"formula": "MnO2", "space_group": "P4_2/mnm", "share_of_atoms": 0.375, "formation_energy_eV_per_atom": -1.836, "structure_is_from": "the Materials Project"}, {"formula": "Ag4Mn3O8", "space_group": "R32", "share_of_atoms": 0.375, "formation_energy_eV_per_atom": -1.216, "structure_is_from": "the Materials Project"}, {"formula": "ZrO2", "space_group": "P2_1/c", "share_of_atoms": 0.15, "formation_energy_eV_per_atom": -3.841, "structure_is_from": "the Materials Project"}, {"formula": "AgO", "space_group": "P2_1/c", "share_of_atoms": 0.1, "formation_energy_eV_per_atom": -0.23, "structure_is_from": "the Materials Project"}], "energy_above_that_mixture_meV_per_atom": 118}, "notes_on_the_results": {"notes": ["Through its 8 O, Ag shares edges with 4 Ag, 8 Mn and 2 Zr, and corners with 4 Zr. Through its 6 O, Mn shares faces with 2 Zr, edges with 6 Ag, and corners with 6 Mn (Mn–O–Mn 148°). Through its 12 O, Zr shares faces with 8 Mn, edges with 6 Ag, and corners with 12 Ag.", "The formation energy is relative to fcc Ag, Mn's fitted energy, ω-Zr (not its usual form) and O₂'s fitted energy.", "Occupations of the d shells' natural orbitals, out of 1 for each spin, with U = 1.7 eV on Mn: Mn, majority 0.99 × 3, 0.63 × 2 and minority 0.24 × 2, 0.10, 0.09 × 2.", "The electrons with a U may settle in several states, and this is the lowest that a search found in this cell.", "The crystal comes out as a metal with its U, which suits insulators: a U favours moments, and an order of charges or orbitals that would open a gap can be missed."]}, "run_times": {"relaxation_and_ground_state": ["The learned potential PET-OMat, first guess at the structure, which DFT may not use (20 atoms): 10 s on 4 vCPUs (AMD EPYC).", "r²SCAN+U single point, 16 runs (20 atoms, spin-polarised): from 12 s (3×3×3 k-mesh, light settings) to 65 s (4×4×4 k-mesh) on 4 vCPUs, summing to 5.9 min.", "r²SCAN+U single point, 10 runs (spin-polarised): from 6 s (20 atoms, 5×5×5 k-mesh, light settings) to 1.9 min (40 atoms, 240 k-points) on 16 vCPUs, summing to 6.3 min.", "r²SCAN+U search for the lowest filling of the orbitals, 2 runs (20 atoms, 3×3×3 k-mesh, spin-polarised, light settings): 12 to 13 s each on 4 vCPUs.", "r²SCAN+U relaxation, 2 runs (spin-polarised): 27 s (20 atoms, 6×6×6 k-mesh, 6 steps) and 82 s (40 atoms, 96 k-points, 11 steps) on 16 vCPUs.", "r²SCAN+U single point with band energies, 2 runs (20 atoms, 8×8×8 k-mesh, spin-polarised): 10 s (bands at 64 k-points) and 24 s (bands at 15 k-points) on 16 vCPUs.", "Together these used 2.7 vCPU-hours."]}}